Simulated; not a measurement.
{"formula": "Ca2TaMoO6", "space_group": "C2/m", "property": "lattice thermal conductivity", "of": {"temperature_K": 300}, "method": {"name": "harmonic phonons by finite displacements in r²SCAN+U", "program": "Our DFT code for the forces and phonopy 4.13 for the interpolation, with our own scripts for the force constants and sums", "known_error": "In our tests of r²SCAN, 11 of 136 crystals with a measured structure had an imaginary mode, and in 7 crystals whose lowest mode was at 20i to 73i cm⁻¹, VASP's lay within 9 cm⁻¹ of it."}, "notes": ["Its magnetic state has less symmetry than its space group, as has any distortion that comes with it, which can split modes, and where it makes two kinds of one named point, the softer is listed.", "Wavevectors q are in the reciprocal axes of the conventional cell.", "The values leave out spin–orbit coupling.", "The remaining notes are on the crystal's structure and ground state.", "The gap in r²SCAN+U may be too narrow, but a U on Mo or W can also open a gap in a crystal that is really a metal.", "r²SCAN+U can choose the wrong magnetic order, or give one to a crystal that really has none."], "caution": "Some of these results are doubtful; see the notes after them.", "structure": {"cell": {"a": 9.623, "b": 5.62, "c": 5.602, "beta": 125.07}, "sites": [["Ca", "4i", 0.2506, 0, 0.7721], ["Ta", "2a", 0, 0, 0], ["Mo", "2d", 0, 0.5, 0.5], ["O", "4i", 0.2396, 0, 0.3476], ["O", "8j", 0.0605, 0.2446, 0.8203]], "relaxed_in": "r²SCAN+U (U = 2.7 eV on Mo)", "starting_structure": "a calculated one from the Alexandria database"}, "values": {"conductivity_W_per_m_K": null}, "ground_state": {"method": "r²SCAN+U", "program": "our DFT code", "energy_above_hull_meV_per_atom": 0, "magnetic_order": "antiferromagnetic"}, "notes_on_the_results": {"notes": ["No conductivity was calculated, since the Boltzmann equation needs every phonon to be real.", "There are imaginary modes at 1 of the 8 wavevectors that were calculated. The lowest calculated mode is 121i cm⁻¹ at the zone-boundary point q = (1, 0, 0). It has 61% of its kinetic energy on O and 39% on Ca. O moves furthest. So the crystal would distort at 0 K, unless zero-point motion prevents it. Heat can make such a structure stable, which harmonic phonons can't show."]}, "run_times": {"this_property": ["Our DFT code, r²SCAN+U single point, 151 runs (spin-polarised): from 15 s (20 atoms, 96 k-points) to 64 s (40 atoms, 48 k-points) on 16 vCPUs, summing to 77 min.", "Our DFT code, PBEsol+U single point (20 atoms, 36 k-points, spin-polarised): 10 s on 4 vCPUs (AMD EPYC).", "Our DFT code, PBEsol+U single point (20 atoms, 150 k-points, spin-polarised): 14 s on 16 vCPUs (AMD EPYC).", "Our DFT code, PBEsol+U relaxation (20 atoms, 36 k-points, spin-polarised, 5 steps): 17 s on 16 vCPUs (AMD EPYC).", "Our DFT code, PBEsol+U single point with band energies, 2 runs (20 atoms, 150 k-points, spin-polarised): 20 s (bands at 49 k-points) and 30 s (bands at 146 k-points) on 16 vCPUs (AMD EPYC).", "Our DFT code, PBEsol+U DFPT permittivity and Born charges with their ground state (20 atoms, 64 k-points, further k-points of its own for the field's response, spin-polarised): 51 s on 16 vCPUs (AMD EPYC).", "phonopy, phonon spectrum and thermal properties from given force constants (10 atoms): 5 s on 4 vCPUs (Intel Xeon).", "phonopy, phonon density of states from given force constants (10 atoms): 2 s on 4 vCPUs (Intel Xeon).", "Together these used 21 vCPU-hours."]}}